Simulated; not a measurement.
{"formula": "C18H12FNO3", "space_group": "P-1", "property": "electric field gradients and quadrupole couplings", "method": {"name": "r²SCAN+rVV10", "program": "dft", "known_error": "In our tests on 74 crystals, 83 quadrupole couplings of various elements lay typically 10% from the measured ones, and within 25% four times in five, though small ones can be far off."}, "notes": ["The gradients are for atoms at rest. Vzz is the tensor's principal value of largest size. A coupling is the size of eQVzz/h, for the isotope's tabulated quadrupole moment Q (Stone, IAEA, INDC(NDS)-0833, 2021). A site's number counts its element's sites in the structure's order.", "Our tests had no ²H, and no ¹⁴N in a molecule. Where water or a CH₃, NH₃ or NH₄ group turns, a measured coupling is an average, and can be far smaller."], "caution": "Some of these results are doubtful; see the notes after them.", "structure": {"cell": {"a": 7.247, "b": 8.022, "c": 11.932, "alpha": 91.72, "beta": 107.45, "gamma": 105.52}, "sites": [["C", "2i", -0.0053, 0.3483, 0.1087], ["C", "2i", 0.1059, 0.7801, 0.9888], ["C", "2i", 0.1158, 0.5575, 0.8524], ["C", "2i", 0.2353, 0.8204, 0.636], ["C", "2i", 0.2338, 0.9573, 0.7099], ["C", "2i", 0.2424, 0.1195, 0.6707], ["C", "2i", 0.2468, 0.8451, 0.5232], ["C", "2i", 0.2566, 0.0076, 0.4836], ["C", "2i", 0.2542, 0.1456, 0.5577], ["C", "2i", 0.2611, 0.032, 0.3616], ["C", "2i", 0.2582, 0.3172, 0.5161], ["C", "2i", 0.2727, 0.2269, 0.1987], ["C", "2i", 0.2746, 0.204, 0.3231], ["C", "2i", 0.2738, 0.3381, 0.3953], ["C", "2i", 0.3135, 0.8225, 0.0415], ["C", "2i", 0.3235, 0.5964, 0.9068], ["C", "2i", 0.3117, 0.5246, 0.2491], ["C", "2i", 0.4192, 0.7311, 0.9979], ["H", "2i", 0.0193, 0.8448, 0.0252], ["H", "2i", 0.0426, 0.4557, 0.7782], ["H", "2i", 0.1719, 0.1105, 0.1402], ["H", "2i", 0.225, 0.6926, 0.6649], ["H", "2i", 0.2234, 0.9368, 0.7976], ["H", "2i", 0.2357, 0.2259, 0.726], ["H", "2i", 0.2461, 0.7378, 0.4656], ["H", "2i", 0.2664, 0.6408, 0.2261], ["H", "2i", 0.3905, 0.9208, 0.1174], ["H", "2i", 0.4109, 0.5239, 0.8782], ["H", "2i", 0.4228, 0.242, 0.1907], ["H", "2i", 0.4738, 0.548, 0.2668], ["O", "2i", 0.2491, 0.9091, 0.2926], ["O", "2i", 0.2503, 0.4395, 0.5763], ["O", "2i", 0.2805, 0.4974, 0.3651], ["N", "2i", 0.2053, 0.3797, 0.1621], ["F", "2i", 0.3768, 0.2262, 0.953]], "relaxed_in": "r²SCAN+rVV10", "starting_structure": "a measured one from the Crystallography Open Database"}, "values": {"sites": {"C1": {"Vzz_1e21_V_per_m2": -2.61, "asymmetry": 0.34}, "C2": {"Vzz_1e21_V_per_m2": 2.22, "asymmetry": 0.15}, "C3": {"Vzz_1e21_V_per_m2": 2.22, "asymmetry": 0.1}, "C4": {"Vzz_1e21_V_per_m2": 3.67, "asymmetry": 0.05}, "C5": {"Vzz_1e21_V_per_m2": 3.33, "asymmetry": 0.07}, "C6": {"Vzz_1e21_V_per_m2": 3.37, "asymmetry": 0.09}, "C7": {"Vzz_1e21_V_per_m2": 3.71, "asymmetry": 0.16}, "C8": {"Vzz_1e21_V_per_m2": 2.67, "asymmetry": 0.36}, "C9": {"Vzz_1e21_V_per_m2": 2.39, "asymmetry": 0.43}, "C10": {"Vzz_1e21_V_per_m2": 4.34, "asymmetry": 0.19}, "C11": {"Vzz_1e21_V_per_m2": 4.38, "asymmetry": 0.21}, "C12": {"Vzz_1e21_V_per_m2": 2.68, "asymmetry": 0.49}, "C13": {"Vzz_1e21_V_per_m2": 1.67, "asymmetry": 0.32}, "C14": {"Vzz_1e21_V_per_m2": -3.4, "asymmetry": 0.21}, "C15": {"Vzz_1e21_V_per_m2": 2.48, "asymmetry": 0.15}, "C16": {"Vzz_1e21_V_per_m2": 2.28, "asymmetry": 0.16}, "C17": {"Vzz_1e21_V_per_m2": 4.81, "asymmetry": 0.72}, "C18": {"Vzz_1e21_V_per_m2": 4.37, "asymmetry": 0.93}, "H1": {"Vzz_1e21_V_per_m2": 2.88, "asymmetry": 0.07, "isotope": "2H", "quadrupole_coupling_size_MHz": 0.199, "highest_NQR_line_MHz": 0.153}, "H2": {"Vzz_1e21_V_per_m2": 2.84, "asymmetry": 0.09, "isotope": "2H", "quadrupole_coupling_size_MHz": 0.196, "highest_NQR_line_MHz": 0.152}, "H3": {"Vzz_1e21_V_per_m2": 2.78, "asymmetry": 0.05, "isotope": "2H", "quadrupole_coupling_size_MHz": 0.192, "highest_NQR_line_MHz": 0.147}, "H4": {"Vzz_1e21_V_per_m2": 2.84, "asymmetry": 0.03, "isotope": "2H", "quadrupole_coupling_size_MHz": 0.197, "highest_NQR_line_MHz": 0.149}, "H5": {"Vzz_1e21_V_per_m2": 2.83, "asymmetry": 0.04, "isotope": "2H", "quadrupole_coupling_size_MHz": 0.195, "highest_NQR_line_MHz": 0.149}, "H6": {"Vzz_1e21_V_per_m2": 2.88, "asymmetry": 0.03, "isotope": "2H", "quadrupole_coupling_size_MHz": 0.199, "highest_NQR_line_MHz": 0.151}, "H7": {"Vzz_1e21_V_per_m2": 2.78, "asymmetry": 0.02, "isotope": "2H", "quadrupole_coupling_size_MHz": 0.192, "highest_NQR_line_MHz": 0.145}, "H8": {"Vzz_1e21_V_per_m2": 2.64, "asymmetry": 0.04, "isotope": "2H", "quadrupole_coupling_size_MHz": 0.183, "highest_NQR_line_MHz": 0.139}, "H9": {"Vzz_1e21_V_per_m2": 2.88, "asymmetry": 0.07, "isotope": "2H", "quadrupole_coupling_size_MHz": 0.199, "highest_NQR_line_MHz": 0.152}, "H10": {"Vzz_1e21_V_per_m2": 2.92, "asymmetry": 0.05, "isotope": "2H", "quadrupole_coupling_size_MHz": 0.202, "highest_NQR_line_MHz": 0.154}, "H11": {"Vzz_1e21_V_per_m2": 2.66, "asymmetry": 0.06, "isotope": "2H", "quadrupole_coupling_size_MHz": 0.184, "highest_NQR_line_MHz": 0.141}, "H12": {"Vzz_1e21_V_per_m2": 2.6, "asymmetry": 0.06, "isotope": "2H", "quadrupole_coupling_size_MHz": 0.18, "highest_NQR_line_MHz": 0.138}, "O1": {"Vzz_1e21_V_per_m2": -18.0, "asymmetry": 0.2, "isotope": "17O", "quadrupole_coupling_size_MHz": 11.1, "highest_NQR_line_MHz": 3.31}, "O2": {"Vzz_1e21_V_per_m2": -18.4, "asymmetry": 0.29, "isotope": "17O", "quadrupole_coupling_size_MHz": 11.4, "highest_NQR_line_MHz": 3.36}, "O3": {"Vzz_1e21_V_per_m2": 14.9, "asymmetry": 0.53, "isotope": "17O", "quadrupole_coupling_size_MHz": 9.25, "highest_NQR_line_MHz": 2.64}, "N": {"Vzz_1e21_V_per_m2": -11.2, "asymmetry": 0.07, "Vzz_axis": "at 76° to its shortest bond (to C)", "isotope": "14N", "quadrupole_coupling_size_MHz": 5.55, "highest_NQR_line_MHz": 4.27}, "F": {"Vzz_1e21_V_per_m2": 27.5, "asymmetry": 0.16}}}, "ground_state": {"method": "r²SCAN+rVV10", "program": "dft", "energy_above_hull_meV_per_atom": 281, "magnetic_order": "none"}, "notes_on_the_results": {"notes": ["By Löwdin's projections, N's p orbital along the axis of Vzz holds 1.67 electrons, and the two across it 1.14 each on average. These counts move charge from anions to cations, so they compare only between sites with like neighbours, and to about 0.03 electron. In our tests such counts followed large changes of a gradient, but not always those of about 10%.", "Where the asymmetry is near 1, Vzz's sign and axis say little.", "The remaining notes are on the crystal's structure and ground state.", "The crystal's relaxation moved far from the starting structure.", "Its volume ends 8% smaller than in the measured structure from which it began. The calculation leaves out thermal and zero-point expansion.", "In our tests on crystals of molecules, so narrow a gap in r²SCAN+rVV10 was typically 25 to 40% narrower than HSE06's, which may itself be too narrow."]}, "run_times": {"this_property": ["r²SCAN+rVV10 single point with electric field gradients (70 atoms, 75 k-points): 26 s on 16 vCPUs (AMD EPYC).", "r²SCAN+rVV10 single point (70 atoms, 75 k-points): 51 s on 16 vCPUs (AMD EPYC).", "Together these used 21 vCPU-minutes."]}}